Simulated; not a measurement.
{"formula": "Nb3Rh", "space_group": "Pm-3n", "property": "relaxed structure and formation energy", "method": {"name": "r²SCAN", "program": "dft", "known_error": "On alloys and other crystals with few anions or none in our tests, it missed measured formation enthalpies by 0.05 eV per atom and volumes by 1.5% on average."}, "notes": ["A learned potential took the relaxation's first steps, and DFT finished it. No distortion of lower symmetry was looked for, except any that an order of spins or orbitals brings, so the crystal may be unstable against one.", "The hull is built from a list of measured and predicted phases of these elements, in the same method. Most of those were relaxed by a learned potential and then loosely by DFT, which in a few left the potential's cell as it was.", "In our tests the cohesive energies of 22 transition metals missed by 0.4 eV per atom on average, and a compound carries its elements' errors in proportion.", "The states at the Fermi level are averaged over about 0.1 eV.", "The formation energy is relative to bcc Nb and fcc Rh.", "Our list of phases has no other structure of this formula, so none was compared."], "structure": {"cell": {"a": 5.149}, "sites": [["Nb", "6c", 0.25, 0, 0.5], ["Rh", "2a", 0, 0, 0]], "relaxed_in": "r²SCAN", "before_relaxation": {"source": "a measured one from the Crystallography Open Database", "space_group": "Pm-3n", "cell": {"a": 5.115}, "sites": [["Nb", "6c", 0.25, 0, 0.5], ["Rh", "2a", 0, 0, 0]]}}, "values": {"formation_energy_eV_per_atom": -0.315, "energy_above_hull_meV_per_atom": 0, "cohesive_energy_eV_per_atom": 6.5, "band_gap_eV": 0.0, "states_at_fermi_level_per_eV_per_atom": 0.56, "unenhanced_sommerfeld_coefficient_mJ_per_K2_per_mol_of_atoms": 1.31, "density_g_per_cm3": 9.29, "volume_Å3_per_atom": 17.06, "magnetic_order": "none", "dimensions_of_bonding": 3, "is_polar": false, "nearest_neighbours_Å": {"Nb–Nb": 2.57, "Nb–Rh": 2.88}, "neighbours": {"Nb": "10 Nb (2 at 2.57 and 8 at 3.15 Å) and 4 Rh at 2.88 Å", "Rh": "12 Nb at 2.88 Å [icosahedron]"}, "lowest_mixture_of_other_formulas": [{"formula": "Nb2Rh", "space_group": "P4_2/mnm", "share_of_atoms": 0.625, "formation_energy_eV_per_atom": -0.365, "structure_is_from": "Alexandria"}, {"formula": "Nb8Rh", "space_group": "I4/mmm", "share_of_atoms": 0.375, "formation_energy_eV_per_atom": -0.157, "structure_is_from": "OQMD"}], "energy_above_that_mixture_meV_per_atom": -28}, "measured": ["Measured at an unlisted temperature: a = 5.115 Å (Transactions of the American Institute of Mining, Metallurgical and Petroleum Engineers 206, 265, 1956; COD 1538197). The relaxed volume is 2.0% larger.", "The measured superconducting critical temperature is 2.5 K (quoted by Alekseevskii, Soviet Physics Uspekhi, 1968).", "Measured: band gap 0 eV (A15, a metal, no gap).", "Measured: volume 16.73 Å³/atom (diffraction)."], "notes_on_the_results": {"notes": ["The relaxed crystal is itself among the listed phases, one from the Materials Project, and the Materials Project or the COD lists a sample in its space group.", "No lower state came from starting with parallel or opposed spins."]}, "run_times": {"relaxation_and_ground_state": ["r²SCAN single point, 9 runs: from 9 s (8 atoms, 256 k-points, light settings) to 1.8 min (16 atoms, 128 k-points, spin-polarised, light settings) on 4 vCPUs (Intel Xeon), summing to 4.9 min.", "r²SCAN relaxation (8 atoms, 250 k-points, 4 steps): 25 s on 4 vCPUs (Intel Xeon).", "r²SCAN single point with band energies (8 atoms, 500 k-points, bands at 78 k-points): 29 s on 4 vCPUs (Intel Xeon).", "Together these used 23 vCPU-minutes."]}}